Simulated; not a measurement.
{"series": "Hf through sheets with O in place of one chalcogen of the upper face", "what_changes": "the sheet", "about": "These values are gathered from the members' own records, and the series may have further members that aren't given here. A pair of members is compared in the methods that have both. The methods disagree on it if two put it in opposite orders, each by more than any stated margin, and it's otherwise too close to tell if one is within that margin. Signs are counted likewise. A percentage is null where the mean size is within the margin. Agreement between methods doesn't show that they're right.", "quantities": [{"quantity": "the barrier for one neutral atom to pass through, from where it lands on the upper face (0 where it falls into the opening; a low one can hide a deep trap, as it leaves out the energy to get away), in eV", "methods_and_checks": ["Plane-wave PAW DFT in our DFT code, on a neutral, free-standing sheet. r²SCAN+rVV10 (in TaS₂ and NbS₂, rev-vdW-DF2) relaxed the minima and paths, which the learned potential PET-MAD-S 1.6 proposed, and the other functionals are single points at its structures. The barriers are unchecked, as we found no measured one for a metal's passage through a known opening. Against related measurements, mostly on supported sheets or bulk crystals, r²SCAN+rVV10 missed two of our marks. Taking a top under the free atom's energy plus 0.3 eV as passable, it gave 4 of 5 reported outcomes (3 of them inferred with DFT's help), but not the only one that was blocked, Au at bilayer silica. For K on graphene it gave a binding 46% (0.46 eV) stronger, and a height just over 7% lower, than those on graphite, against marks of 25% and 7%. It met our marks on 6 bond lengths in graphene's holes (1.2% off on average; 4 are EXAFS fits of N-doped carbon powders) and on adatoms' sites and magnetism (5 of 6 right, but not Co's site). The search can miss a lower path or minimum. A second one, with other random starts and twice the effort, moved 5 of 58 random cases' barriers by over 0.1 eV: one down by 0.4 eV (53%), and four up by 8 to 14%. Another learned potential led DFT to a barrier over 0.1 eV lower in 2 of 27 (by 4 to 5%), and to such a deeper minimum in 1 of 28 (by 7% of its binding). Cells about twice as large moved 10 barriers by 0.05 eV on average (1.5% of their mean, but 45% of the smallest), and their binding energies by up to 7%, though the cases that depend most on the k-mesh weren't among them. In 4 cases VASP, on the same structures, differed by up to 0.02 eV in the barrier (at most 8%) and up to 0.13 eV in the binding energy (29% of that one)."], "members": [{"member": "monolayer 1H-MoSe₂", "note": "On the way from below the atom meets a trap, out of which it has to climb about 1.8 eV in r²SCAN+rVV10, more than the barrier from that side. The highest hop stays outside the sheet, on one face, so the crossing itself is easier than the barrier. A negative barrier means that those single points put the top's structure under the landing's, so that they show no barrier at that structure. In r²SCAN+rVV10 the opening holds the atom 2.3 eV more tightly than the perfect sheet does, so getting away costs more than passing.", "r²SCAN+rVV10": 1.93, "HSE06+rVV10": 2.16, "rev-vdW-DF2": 1.85, "RPBE": 1.58}, {"member": "monolayer 1H-MoS₂", "note": "On the way from below the atom meets a trap, out of which it has to climb about 2.9 eV in r²SCAN+rVV10, more than the barrier from that side. In r²SCAN+rVV10 the cell's moment is 2 μB at the upper landing and 0 at the top, so the barrier assumes that the spin changes freely on the way.", "r²SCAN+rVV10": 2.77, "HSE06+rVV10": 2.19, "rev-vdW-DF2": 2.91, "RPBE": 3.1}, {"member": "monolayer 1H-MoTe₂", "note": "On the way from below the atom meets a trap, out of which it has to climb about 0.7 eV in r²SCAN+rVV10, more than the barrier from that side. In r²SCAN+rVV10 the cell's moment is 0 μB at the upper landing and 2 at the top, so the barrier assumes that the spin changes freely on the way. The top is a crossing of two electronic states, and not a smooth saddle. Other functionals would put that crossing elsewhere, so their single points there are probably too low. At the landing from above the guest has pulled one of the sheet's atoms from its place, so the opening has changed.", "r²SCAN+rVV10": 4.1, "HSE06+rVV10": 4.45, "rev-vdW-DF2": 3.95, "RPBE": 3.8}, {"member": "monolayer 1H-TaS₂", "rev-vdW-DF2": 3.3, "r²SCAN+rVV10": 3.35, "RPBE": 2.88}, {"member": "monolayer 1H-WSe₂", "note": "A trap lies on the path, out of which the atom has to climb about 2.9 eV in r²SCAN+rVV10, more than the barrier from above. On the way from below the atom meets a trap, out of which it has to climb about 2.7 eV in r²SCAN+rVV10, more than the barrier from that side. The highest hop stays outside the sheet, on one face, so the crossing itself is easier than the barrier. The top is a crossing of two electronic states, and not a smooth saddle. Other functionals would put that crossing elsewhere, so their single points there are probably too low.", "r²SCAN+rVV10": 2.3, "HSE06+rVV10": 2.5, "rev-vdW-DF2": 2.21, "RPBE": 1.92}, {"member": "monolayer 1H-WS₂", "r²SCAN+rVV10": 3.55, "HSE06+rVV10": 3.29, "rev-vdW-DF2": 3.83, "RPBE": 4.08}], "agreement": {"margin": 0.1, "all methods": {"on_each_member's_sign": {"agree": 6, "disagree": 0}, "on_each_pair's_order": {"agree": 11, "disagree": 3, "too_close_to_tell": 1}}, "rev-vdW-DF2 against r²SCAN+rVV10": {"on_each_member's_sign": {"agree": 6, "disagree": 0}, "on_each_pair's_order": {"agree": 15, "disagree": 0}, "mean_difference": 0.00833, "mean_absolute_difference_as_percent_of_the_mean_size": 4.4, "mean_absolute_difference_in_changes_between_members_as_percent_of_their_mean_size": 18.9}, "RPBE against r²SCAN+rVV10": {"on_each_member's_sign": {"agree": 6, "disagree": 0}, "on_each_pair's_order": {"agree": 13}, "mean_difference": -0.107, "mean_absolute_difference_as_percent_of_the_mean_size": 13.1, "mean_absolute_difference_in_changes_between_members_as_percent_of_their_mean_size": 47.3}, "HSE06+rVV10 against r²SCAN+rVV10": {"on_each_member's_sign": {"agree": 5, "disagree": 0}, "on_each_pair's_order": {"agree": 8, "disagree": 1, "too_close_to_tell": 1}, "mean_difference": -0.012, "mean_absolute_difference_as_percent_of_the_mean_size": 11.1, "mean_absolute_difference_in_changes_between_members_as_percent_of_their_mean_size": 42.0}}}, {"quantity": "the atom's binding energy in the deepest minimum that was found at the opening with the sheet's atoms in their places, from the free atom (positive where it binds), in eV", "methods_and_checks": ["Plane-wave PAW DFT in our DFT code, on a neutral, free-standing sheet. r²SCAN+rVV10 (in TaS₂ and NbS₂, rev-vdW-DF2) relaxed the minima and paths, which the learned potential PET-MAD-S 1.6 proposed, and the other functionals are single points at its structures. The barriers are unchecked, as we found no measured one for a metal's passage through a known opening. Against related measurements, mostly on supported sheets or bulk crystals, r²SCAN+rVV10 missed two of our marks. Taking a top under the free atom's energy plus 0.3 eV as passable, it gave 4 of 5 reported outcomes (3 of them inferred with DFT's help), but not the only one that was blocked, Au at bilayer silica. For K on graphene it gave a binding 46% (0.46 eV) stronger, and a height just over 7% lower, than those on graphite, against marks of 25% and 7%. It met our marks on 6 bond lengths in graphene's holes (1.2% off on average; 4 are EXAFS fits of N-doped carbon powders) and on adatoms' sites and magnetism (5 of 6 right, but not Co's site). The search can miss a lower path or minimum. A second one, with other random starts and twice the effort, moved 5 of 58 random cases' barriers by over 0.1 eV: one down by 0.4 eV (53%), and four up by 8 to 14%. Another learned potential led DFT to a barrier over 0.1 eV lower in 2 of 27 (by 4 to 5%), and to such a deeper minimum in 1 of 28 (by 7% of its binding). Cells about twice as large moved 10 barriers by 0.05 eV on average (1.5% of their mean, but 45% of the smallest), and their binding energies by up to 7%, though the cases that depend most on the k-mesh weren't among them. In 4 cases VASP, on the same structures, differed by up to 0.02 eV in the barrier (at most 8%) and up to 0.13 eV in the binding energy (29% of that one)."], "members": [{"member": "monolayer 1H-MoSe₂", "note": "In r²SCAN+rVV10 a minimum with an atom of the sheet out of its place lies 0.87 eV deeper. In its deepest minimum the guest has taken the site of one Mo, which it has pushed 2.1 Å away. That minimum still counts, as that atom keeps at least half of its bonds.", "r²SCAN+rVV10": 4.64, "HSE06+rVV10": 4.52, "rev-vdW-DF2": 4.38, "RPBE": 3.74}, {"member": "monolayer 1H-MoS₂", "note": "In r²SCAN+rVV10 a minimum with an atom of the sheet out of its place lies 1.04 eV deeper.", "r²SCAN+rVV10": 4.49, "HSE06+rVV10": 4.64, "rev-vdW-DF2": 4.3, "RPBE": 3.39}, {"member": "monolayer 1H-MoTe₂", "note": "The top is a crossing of two electronic states, and not a smooth saddle. Other functionals would put that crossing elsewhere, so their single points there are probably too low. At the landing from above the guest has pulled one of the sheet's atoms from its place, so the opening has changed.", "r²SCAN+rVV10": 6.11, "HSE06+rVV10": 6.63, "rev-vdW-DF2": 5.76, "RPBE": 4.97}, {"member": "monolayer 1H-TaS₂", "rev-vdW-DF2": 7.7, "r²SCAN+rVV10": 7.74, "RPBE": 6.8}, {"member": "monolayer 1H-WSe₂", "note": "In r²SCAN+rVV10 a minimum with an atom of the sheet out of its place lies 1.2 eV deeper. The top is a crossing of two electronic states, and not a smooth saddle. Other functionals would put that crossing elsewhere, so their single points there are probably too low.", "r²SCAN+rVV10": 3.78, "HSE06+rVV10": 3.87, "rev-vdW-DF2": 3.61, "RPBE": 2.67}, {"member": "monolayer 1H-WS₂", "note": "In r²SCAN+rVV10 a minimum with an atom of the sheet out of its place lies 1.25 eV deeper.", "r²SCAN+rVV10": 3.69, "HSE06+rVV10": 3.75, "rev-vdW-DF2": 3.66, "RPBE": 2.7}], "agreement": {"margin": 0.1, "all methods": {"on_each_member's_sign": {"agree": 6, "disagree": 0}, "on_each_pair's_order": {"agree": 13, "disagree": 1, "too_close_to_tell": 1}}, "rev-vdW-DF2 against r²SCAN+rVV10": {"on_each_member's_sign": {"agree": 6, "disagree": 0}, "on_each_pair's_order": {"agree": 13, "disagree": 0}, "mean_difference": -0.173, "mean_absolute_difference_as_percent_of_the_mean_size": 3.4, "mean_absolute_difference_in_changes_between_members_as_percent_of_their_mean_size": 8.3}, "RPBE against r²SCAN+rVV10": {"on_each_member's_sign": {"agree": 6, "disagree": 0}, "on_each_pair's_order": {"agree": 14, "disagree": 0, "too_close_to_tell": 1}, "mean_difference": -1.03, "mean_absolute_difference_as_percent_of_the_mean_size": 20.3, "mean_absolute_difference_in_changes_between_members_as_percent_of_their_mean_size": 6.6}, "HSE06+rVV10 against r²SCAN+rVV10": {"on_each_member's_sign": {"agree": 5, "disagree": 0}, "on_each_pair's_order": {"agree": 8, "disagree": 1, "too_close_to_tell": 1}, "mean_difference": 0.14, "mean_absolute_difference_as_percent_of_the_mean_size": 4.1, "mean_absolute_difference_in_changes_between_members_as_percent_of_their_mean_size": 24.0}}}]}